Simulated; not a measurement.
{"formula": "LaTe", "space_group": "Fm-3m", "property": "relaxed structure and ground state", "method": {"name": "vdW-DF3-opt2", "program": "VASP 6.6.1", "in_general": "The crystal is relaxed with density functional theory in VASP, a plane-wave PAW code, using vdW-DF3-opt2, a nonlocal van der Waals functional, with spin. DFT starts from a learned potential's guess (PET-MAD or PET-OMat) where that lies near the starting structure, and from the starting structure too where the guess goes far. A few collinear magnetic orders are tried wherever a moment survives, and the relaxation keeps the starting symmetry unless such an order lowers it. All this is at 0 K, for perfectly ordered crystals, without zero-point energy, spin–orbit coupling or a Hubbard U. VASP gives the energies, forces and stresses, and our own optimiser moves the atoms and the cell, with the stress corrected for the finite cutoff."}, "structure": {"cell": {"a": 6.434}, "sites": [["La", "4a", 0, 0, 0], ["Te", "4b", 0.5, 0.5, 0.5]], "relaxed_in": "vdW-DF3-opt2", "starting_structure": "a measured one from the Crystallography Open Database", "before_relaxation": {"space_group": "Fm-3m", "cell": {"a": 6.436}, "sites": [["La", "4a", 0, 0, 0], ["Te", "4b", 0.5, 0.5, 0.5]]}}, "values": {"volume_Å3_per_atom": 33.3, "density_g_per_cm3": 6.64, "formation_energy_eV_per_atom": -1.607, "band_gap_eV": 0.0, "magnetic_order": "none"}, "measured": ["Measured at an unlisted temperature: a = 6.436 Å (Ramsey et al., Inorganic Chemistry 4, 1154, 1965; COD 4344351). The relaxed volume is 0.1% smaller."], "notes_on_the_results": {"notes": ["Relaxed LaTe: space group Fm-3m, 2 atoms in the primitive cell, 33.30 Å³ per atom, 6.64 g/cm³", "Neighbours: La has 6 Te at 3.22 Å [LaTe₆ octahedron]. Te has 6 La at 3.22 Å.", "Formation energy: −1.607 eV per atom, from double hcp La (space group P6_3/mmc) and trigonal Te (space group P3_121).", "Magnetism: no moments. No lower state came from starting with parallel spins.", "Band gap (vdW-DF3-opt2): none, so it is a metal. The density of states at the Fermi level, averaged over about 0.1 eV, is 0.75 per eV per atom."]}, "run_times": {"this_calculation": ["VASP, vdW-DF3-opt2 single point, 3 runs (2 atoms, light settings): from 11 s (4×4×4 k-mesh, spin-polarised) to 15 s (9×9×9 k-mesh) on 16 vCPUs (AMD EPYC), summing to 41 s.", "The learned potential PET-OMat, finite-difference Hessian to precondition DFT's relaxation, 2 runs (2 atoms): 13 to 14 s each on 4 vCPUs (AMD EPYC).", "VASP, vdW-DF3-opt2 relaxation, 2 runs (2 atoms, 3 steps): 32 s (9×9×9 k-mesh) and 55 s (12×12×12 k-mesh) on 16 vCPUs (AMD EPYC).", "VASP, vdW-DF3-opt2 single point with band energies (2 atoms, 9×9×9 k-mesh, bands at 72 k-points): 22 s on 16 vCPUs (AMD EPYC).", "Together these used 42 vCPU-minutes."]}}